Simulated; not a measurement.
{"formula": "SnSeCl", "space_group": "P-1", "property": "electric field gradients and quadrupole couplings", "method": {"name": "r²SCAN+rVV10", "program": "dft", "known_error": "In our tests on 74 crystals, 83 quadrupole couplings of various elements lay typically 10% from the measured ones, and within 25% four times in five, though small ones can be far off."}, "notes": ["The gradients are for atoms at rest. Vzz is the tensor's principal value of largest size. A coupling is the size of eQVzz/h, for the isotope's tabulated quadrupole moment Q (Stone, IAEA, INDC(NDS)-0833, 2021). A site's number counts its element's sites in the structure's order.", "Spin–orbit coupling is left out, which can move the gradients at and beside Sn. In our tests it moved some heavy elements' by next to nothing, and Bi's in Bi₂Se₃ by over half.", "The remaining notes are on the crystal's structure and ground state.", "The gap in r²SCAN+rVV10 is typically 20 to 30% too narrow, by our tests."], "caution": "The crystal's structure or ground state is in some doubt; see the notes after the results.", "values": {"sites": {"Sn1": {"Vzz_1e21_V_per_m2": -12.0, "asymmetry": 0.77}, "Sn2": {"Vzz_1e21_V_per_m2": -9.24, "asymmetry": 0.56}, "Se1": {"Vzz_1e21_V_per_m2": -34.9, "asymmetry": 0.41}, "Se2": {"Vzz_1e21_V_per_m2": 34.2, "asymmetry": 0.18}, "Cl1": {"Vzz_1e21_V_per_m2": 10.6, "asymmetry": 0.55, "Vzz_axis": "towards a neighbouring Sn", "isotope": "35Cl", "quadrupole_coupling_size_MHz": 21.0, "highest_NQR_line_MHz": 11.0}, "Cl2": {"Vzz_1e21_V_per_m2": 18.6, "asymmetry": 0.04, "Vzz_axis": "towards a neighbouring Sn", "isotope": "35Cl", "quadrupole_coupling_size_MHz": 36.8, "highest_NQR_line_MHz": 18.4}}}, "structure": {"cell": {"a": 7.302, "b": 6.561, "c": 8.476, "alpha": 105.96, "beta": 104.14, "gamma": 88.66}, "sites": [["Sn", "2i", 0.2137, 0.1215, 0.1011], ["Sn", "2i", 0.2849, 0.5236, 0.6328], ["Se", "2i", 0.1121, 0.7289, 0.9682], ["Se", "2i", 0.4157, 0.1955, 0.3931], ["Cl", "2i", 0.0778, 0.7056, 0.4344], ["Cl", "2i", 0.3848, 0.2231, 0.9259]], "relaxed_in": "r²SCAN+rVV10", "starting_structure": "a calculated one from the Alexandria database"}, "ground_state": {"method": "r²SCAN+rVV10", "program": "dft", "energy_above_hull_meV_per_atom": 93, "magnetic_order": "none"}, "notes_on_the_results": {"notes": ["By Löwdin's projections, Cl1's p orbital along the axis of Vzz holds 1.66 electrons, and the two across it 1.88 each on average; Cl2's p orbital along the axis of Vzz holds 1.59 electrons, and the two across it 1.92 each on average. These counts move charge from anions to cations, so they compare only between sites with like neighbours, and to about 0.03 electron. In our tests such counts followed large changes of a gradient, but not always those of about 10%.", "The remaining notes are on the crystal's structure and ground state.", "The crystal's relaxation moved far from the starting structure."]}, "run_times": {"this_property": ["r²SCAN+rVV10 single point with electric field gradients (12 atoms, 120 k-points): 23 s on 16 vCPUs (Intel Xeon).", "r²SCAN+rVV10 single point (12 atoms, 120 k-points): 22 s on 16 vCPUs (Intel Xeon).", "Together these used 12 vCPU-minutes."]}}